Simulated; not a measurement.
{"formula": "K2BrCl8", "space_group": "P-1", "property": "relaxed structure and formation energy", "method": {"name": "r²SCAN+rVV10", "program": "dft", "known_error": "On compounds with a large volume per atom in our tests, it missed measured formation enthalpies by 0.06 eV per atom and volumes by 1.7% on average. Its competing phases and elements may have used any of our builds. Put on one zero, their energies agreed within 0.13 meV per atom in nine of ten, but about one magnetic run in fifty ended in another state."}, "notes": ["DFT took every step of the relaxation. No distortion of lower symmetry was looked for, except any that an order of spins or orbitals brings, so the crystal may be unstable against one.", "The hull is built from a list of measured and predicted phases of these elements, in the same method. Most of those were relaxed by a learned potential and then loosely by DFT, which in a few left the potential's cell as it was.", "A label such as Cl1 counts that element's sites, in the structure's order.", "The formation energy is relative to bcc K, solid Br₂ and Cl₂ molecules.", "DFT overbinds the Cl₃⁻ ion. In our test of the free ion, Cl⁻ and Cl₂ bind by 1.07 eV in CCSD(T), but by 1.50 in r²SCAN and 1.29 in HSE06. So a crystal that holds it can seem more stable than it is, by about that difference for each ion. In our tests on three salts of Br₃⁻ and I₃⁻, which are measured from the solid halogens, r²SCAN and HSE06 differed by under 0.1 eV, against 0.6 to 0.7 for those of F₃⁻.", "Its gap is called direct or indirect in the zone of the magnetic cell, which is twice as large as the crystal's primitive cell and folds its bands.", "r²SCAN+rVV10 can choose the wrong magnetic order, or give one to a crystal that really has none."], "caution": "Some of these results are doubtful; see the notes after them.", "structure": {"cell": {"a": 4.867, "b": 7.755, "c": 8.712, "alpha": 81.84, "beta": 96.24, "gamma": 83.79}, "sites": [["K", "2i", 0.2235, 0.7449, 0.6185], ["Br", "1a", 0, 0, 0], ["Cl", "2i", -0.0545, 0.6492, 0.2923], ["Cl", "2i", 0.3392, 0.1387, 0.6029], ["Cl", "2i", 0.2112, 0.4506, 0.197], ["Cl", "2i", 0.3708, 0.798, 0.9663]], "relaxed_in": "r²SCAN+rVV10", "before_relaxation": {"source": "a calculated one from the Alexandria database", "space_group": "P-1", "cell": {"a": 4.989, "b": 7.965, "c": 10.287, "alpha": 76.88, "beta": 84.54, "gamma": 83.98}, "sites": [["K", "2i", 0.2193, 0.7344, 0.6348], ["Br", "1a", 0, 0, 0], ["Cl", "2i", 0.0147, 0.6642, 0.3208], ["Cl", "2i", 0.2595, 0.1485, 0.5608], ["Cl", "2i", 0.2675, 0.4863, 0.2107], ["Cl", "2i", 0.3512, 0.8266, 0.915]]}}, "values": {"formation_energy_eV_per_atom": -0.886, "energy_above_hull_meV_per_atom": 95, "cohesive_energy_eV_per_atom": 2.14, "band_gap_eV": 0.22, "gap_is_direct": false, "least_direct_gap_eV": 0.33, "density_g_per_cm3": 2.29, "volume_Å3_per_atom": 29.18, "magnetic_order": "antiferromagnetic", "kind_of_order_is_decided_in_this_method": false, "net_moment_μB_per_formula_unit": 0.0, "dimensions_of_bonding": 3, "is_polar": false, "nearest_neighbours_Å": {"Cl–Cl": 2.21, "Br–Cl": 2.33, "K–Cl": 3.13}, "neighbours": {"K": "8 Cl at 3.13 to 3.26 Å", "Br": "2 Cl at 2.33 Å (180° apart)", "Cl1": "2 Cl at 2.21 and 2.38 Å (180° apart) and 2 K at 3.23 and 3.26 Å", "Cl2": "1 Cl at 2.38 Å and 3 K (2 at 3.14 and 1 at 3.15 Å)", "Cl3": "1 Cl at 2.21 Å and 2 K at 3.15 and 3.18 Å", "Cl4": "1 Br at 2.33 Å and 1 K at 3.13 Å"}, "lowest_mixture_of_other_formulas": [{"formula": "KCl3", "space_group": "Pnma", "share_of_atoms": 0.364, "formation_energy_eV_per_atom": -1.281, "structure_is_from": "our own calculations"}, {"formula": "KBrCl2", "space_group": "P2_1/c", "share_of_atoms": 0.364, "formation_energy_eV_per_atom": -1.261, "structure_is_from": "OQMD"}, {"formula": "Cl2", "space_group": "Cmce", "share_of_atoms": 0.273, "formation_energy_eV_per_atom": -0.207, "structure_is_from": "the Materials Project"}], "energy_above_that_mixture_meV_per_atom": 95, "lower_form_from_a_second_start": {"space_group": "P-1", "cell": {"a": 4.108, "b": 7.436, "c": 10.935, "alpha": 78.16, "beta": 101.2, "gamma": 75.9}, "sites": [["K", "2i", 0.1859, 0.7754, 0.6358], ["Br", "1a", 0, 0, 0], ["Cl", "2i", -0.1688, 0.6618, 0.2854], ["Cl", "2i", 0.4623, 0.1372, 0.5965], ["Cl", "2i", 0.098, 0.4808, 0.1781], ["Cl", "2i", 0.419, 0.8109, 0.9264]]}}, "notes_on_the_results": {"notes": ["A second start reached a lower form with another magnetic state, so the kind of order isn't decided.", "The crystal's relaxation moved far from the starting structure.", "Started from a learned potential's guess instead, DFT relaxes the crystal into another form, with space group P-1 and 27.86 Å³ per atom, which is 8 meV per atom lower. That form has no moments.", "Neighbours in that form: K has 8 Cl at 3.09 to 3.38 Å. Br has 2 Cl at 2.33 Å (180° apart). Cl1 has 2 Cl at 2.20 and 2.42 Å (180° apart) and 1 K at 3.21 Å. Cl2 has 1 Cl at 2.42 Å and 4 K at 3.13 to 3.38 Å. Cl3 has 1 Cl at 2.20 Å and 2 K at 3.09 and 3.13 Å. Cl4 has 1 Br at 2.33 Å and 1 K at 3.22 Å. The shortest K–K distance is 3.74 Å.", "The other values and the later notes are of the crystal, and not of that form.", "Another structure of this formula, one from Alexandria in space group P-1 too but with its atoms arranged differently, lies 17 meV per atom below the crystal. That structure has a formation energy of −0.903 eV per atom and 28.9 Å³ per atom, and is listed with 11 atoms in its primitive cell. On its own mesh of k-points, that structure's gap is 0.2 eV in r²SCAN+rVV10 (a full calculation may find another magnetic order, and a gap that differs by about 1 eV).", "In r²SCAN+rVV10, a gap as narrow as this crystal's is often half the real one, or less."]}, "run_times": {"relaxation_and_ground_state": ["The learned potential PET-MAD, first guess at the structure, which DFT may not use (11 atoms): 11 s on 4 vCPUs (AMD EPYC).", "r²SCAN+rVV10 single point, 42 runs: from 4 s (11 atoms, 24 k-points, spin-polarised) to 24 s (22 atoms, 150 k-points, spin-polarised) on 16 vCPUs, summing to 6.2 min.", "r²SCAN+rVV10 relaxation, 5 runs (11 atoms): from 9 s (54 k-points, spin-polarised, 2 steps) to 40 s (135 k-points, 13 steps) on 16 vCPUs, summing to 1.8 min.", "r²SCAN+rVV10 single point with band energies, 3 runs (22 atoms, 150 k-points, spin-polarised): from 24 s (bands at 15 k-points) to 32 s (bands at 145 k-points) on 16 vCPUs (AMD EPYC), summing to 83 s.", "Together these used 2.5 vCPU-hours."]}}